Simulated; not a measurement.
{"formula": "TlAgCrCl6", "space_group": "C2", "property": "refractive index and optical absorption", "method": {"name": "r²SCAN+U+rVV10 by independent particles, moved to HSE06's gap, without excitons, local fields, phonons or spin–orbit coupling", "program": "dft", "known_error": "We have no test on magnets, and in our tests on 54 other crystals with direct gaps over 1.2 eV, it missed the refractive index measured below the gap by 3% on average."}, "notes": ["HSE06 can hold up moments and open a false gap in a compound that is really a metal, as many with one d electron or a mixed valence are.", "The onsets share the error of HSE06's gap. In our tests on 44 magnetic insulators of 3d metals, HSE06 missed the measured gap, mostly an edge of absorption, by 0.7 eV on average, and was usually too wide.", "The remaining notes are on the crystal's structure and ground state.", "r²SCAN+U+rVV10 can choose the wrong magnetic order, or give one to a crystal that really has none."], "caution": "Some of these results are doubtful; see the notes after them.", "structure": {"cell": {"a": 6.737, "b": 10.8, "c": 6.655, "beta": 93.23}, "sites": [["Tl", "2a", 0, 0, 0], ["Ag", "2b", 0, 0.6782, 0.5], ["Cr", "2b", 0, 0.34, 0.5], ["Cl", "4c", 0.1263, 0.5038, 0.7132], ["Cl", "4c", 0.1508, 0.1997, 0.7236], ["Cl", "4c", 0.209, 0.8373, 0.6838]], "relaxed_in": "r²SCAN+U+rVV10 (U = 1 eV on Cr)", "starting_structure": "a calculated one from the Alexandria database"}, "values": {"refractive_index_at_long_wavelengths": 2.4, "electronic_permittivity": 5.75, "refractive_index_at_589_nm": 2.34, "refractive_index_at_589_nm_by_polarisation": {"along c": 1.94, "perpendicular to the bc plane": 2.36, "along b": 2.71}, "birefringence_at_long_wavelengths": 0.545, "birefringence_at_589_nm": 0.772, "abbe_number": null, "onset_of_direct_absorption_at_1_per_μm_eV": 1.05, "onset_above_band_gap_eV": 0.04, "onset_of_direct_absorption_at_10_per_μm_eV": 1.14, "direct_absorption_at_589_nm_per_μm": 12, "efficiency_of_an_ideal_solar_cell_0.5_μm_thick_by_direct_absorption_percent": 29.9}, "ground_state": {"method": "r²SCAN+U+rVV10", "program": "dft", "energy_above_hull_meV_per_atom": 79, "magnetic_order": "antiferromagnetic"}, "notes_on_the_results": {"notes": ["Every transition is moved up by 0.65 eV, which makes the least direct gap 1.05 eV, as in HSE06. The band gap in HSE06 is 1.01 eV, and without phonons nothing is absorbed between the two.", "The transition across r²SCAN+U+rVV10's least direct gap is weak: its Kane energy 2|p|²/m is 0.07 eV, as a mean over polarisations. No transition at that point up to 3.0 eV higher has a mean Kane energy of 1 eV. But absorption is strong just above that gap, so the transition across the least direct gap doesn't describe the edge.", "The polarisations' onsets lie close together: their spread, from where one reaches 1 per μm to where all do, is 0.06 eV.", "Up to 8 eV, the mean ε₂, smoothed by 0.1 eV, has 5 peaks, of which the lowest in energy and the most prominent are 6.6 at 1.2 eV, 2.4 at 2.2 eV, 3.1 at 5.5 eV and 3.6 at 6.9 eV.", "Light of 589 nm lies above the direct gap, so the index there is the real part of a complex one, which we haven't tested and which can change fast with the wavelength. The mean index doesn't rise from 656 nm to 486, where it is 2.04 and 1.97, so it has no Abbe number.", "Sunlight (AM1.5G) offers 47.6 mA/cm² above the band gap of 1.01 eV, of which a film 500 nm thick on a mirror, with no reflection at its front, absorbs 45.1. With only the radiative loss of a perfect absorber with that gap, a film's efficiency would be 29.9%. That is as uncertain as the absorption near the edge.", "The shift exceeds the gap that it corrects, so the strength of the absorption near the edge is uncertain. Where that absorption is strong, the index is uncertain too, even at long wavelengths. In a magnet one shift for all transitions is crude, and those within an ion's own shell, which colour many such crystals, are missing. If p, d or f levels of Tl form a band edge, spin–orbit coupling mixes them, which can brighten a weak or forbidden transition, though not one that parity forbids.", "The remaining notes are on the crystal's structure and ground state.", "The crystal has moments on Ag, which has no U, and in our tests on such compounds the gap in r²SCAN+U+rVV10 was typically a third of HSE06's."]}, "run_times": {"this_property": ["HSE06 single point with band energies (18 atoms, 18 k-points, bands at 7 k-points, spin-polarised): 2.1 min on 16 vCPUs (Intel Xeon).", "r²SCAN+U+rVV10 single point with independent-particle optics (18 atoms, 96 k-points, 185 bands, k·p interpolation between the k-points, spin-polarised): 4.0 min on 16 vCPUs (Intel Xeon).", "r²SCAN+U+rVV10 single point with independent-particle optics (18 atoms, 96 k-points, 1 k-point for the optics, 34 empty bands, spin-polarised): 2.5 min on 16 vCPUs (Intel Xeon).", "Together these used 2.3 vCPU-hours."]}}